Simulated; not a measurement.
{"formula": "Cs2LaYSe4", "space_group": "P2/m", "property": "orbital make-up of the electronic states", "method": {"name": "r²SCAN+rVV10, with Löwdin's projections of the states", "program": "our DFT code", "known_error": "In our tests on 61 crystals, our DFT code and VASP agreed within 0.05 eV on a centre and 1 point on a share nine times in ten, but another choice of orbitals often changes a share by 10 to 60% of itself, and typically moves a centre by 0.1 eV, or by 0.3 for an early metal's d and 0.7 for a metal's p."}, "notes": ["Our DFT code projects the states on free atoms' orbitals, made orthogonal by Löwdin's method, and our own script averages over energy, so counts and shares are approximate.", "A shell's centre is the mean energy of the middle 80% of its filled states, over all its element's atoms, and its marks are the means around their 10% and 90% points. Its count includes its share of the bonds, so a formally empty shell has one too.", "Energies are from the valence-band top, and states are counted down to −12 eV, or −17 for Cs 5p, La 5d, Y 4d and Se 4p. A shell may have gaps between its marks, so its centre is a mean and needn't be a level. Weight in a distant band can pull a mark far out, and the centre too.", "The shares of the highest filled and the lowest empty state are means over any states that are degenerate with them. Those within 0.3 eV can differ, since a flatter band nearby can outweigh that state.", "The rest of the states lies in shells that aren't named, such as most elements' outer s, or in no orbital, as between the atoms. Most metals' empty p shells aren't projected on, so their neighbours' counts and shares take in part of that weight.", "The empty d shell of Cs isn't projected on, so the other atoms' shares take in part of that weight.", "The d shells of La and Y are wide enough to take in part of the neighbours' states, so their weight in the filled states can be too high.", "The f shell of La is empty in the free atom, so its count is mixed in from other states, and its weight in the filled states depends much on the projection.", "These states are calculated without spin–orbit coupling, which would split Cs 5p and Se 4p.", "The remaining notes are on the crystal's structure and ground state.", "The gap in r²SCAN+rVV10 is typically 20 to 30% too narrow, by our tests."], "values": {"filled_shells": {"Cs 5p": {"electrons_per_atom": 6.0, "centre_eV": -8.07, "lower_mark_eV": -8.5, "upper_mark_eV": -7.8}, "La 5d": {"electrons_per_atom": 1.7, "centre_eV": null, "lower_mark_eV": null, "upper_mark_eV": -0.9}, "La 4f": {"electrons_per_atom": 0.2, "centre_eV": -0.7, "lower_mark_eV": -3.4, "upper_mark_eV": -0.2}, "Y 4d": {"electrons_per_atom": 1.7, "centre_eV": null, "lower_mark_eV": null, "upper_mark_eV": -0.9}, "Se 4p": {"electrons_per_atom": 4.9, "centre_eV": -1.24, "lower_mark_eV": -2.2, "upper_mark_eV": -0.4}}, "shares_within_0.3_eV_of_the_valence_band_top_percent": {"Se 4p": 91, "La 4f": 3, "La 5d": 1, "Y 4d": 1, "the rest": 4}, "shares_within_0.3_eV_of_the_conduction_band_bottom_percent": {"La 5d": 34, "Y 4d": 31, "Se 4p": 6, "La 4f": 1, "the rest": 27}, "shares_of_the_highest_filled_state_percent": {"Se 4p": 94, "La 4f": 4, "the rest": 2}, "shares_of_the_lowest_empty_state_percent": {"La 5d": 35, "Y 4d": 31, "Se 4p": 5, "the rest": 29}}, "structure": {"cell": {"a": 7.512, "b": 4.334, "c": 8.688, "beta": 106.69}, "sites": [["Cs", "1a", 0, 0, 0], ["Cs", "1e", 0.5, 0.5, 0], ["La", "1f", 0, 0.5, 0.5], ["Y", "1g", 0.5, 0, 0.5], ["Se", "2m", 0.2418, 0, 0.6919], ["Se", "2n", 0.2809, 0.5, 0.3119]], "relaxed_in": "r²SCAN+rVV10", "starting_structure": "a calculated one from the Alexandria database"}, "ground_state": {"method": "r²SCAN+rVV10", "program": "our DFT code", "energy_above_hull_meV_per_atom": 9, "magnetic_order": "none"}, "notes_on_the_results": {"notes": ["Part of La 5d lies far down, among the s bands, which pull its lower mark down to −10.6 eV, and can pull its centre too, which comes out at −2.39 eV, so neither is given as a value.", "Part of Y 4d lies far down, among the s bands, which pull its lower mark down to −10.3 eV, and can pull its centre too, which comes out at −2.28 eV, so neither is given as a value.", "The highest energy at which Cs 5p holds most of the states is −7.69 eV, and the next band begins 4.80 eV above that."]}, "run_times": {"this_property": ["Our DFT code, r²SCAN+rVV10 single point with density of states (8 atoms, 72 k-points, 728-point k-mesh for the density of states): 31 s on 16 vCPUs (Intel Xeon)."]}}